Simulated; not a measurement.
{"series": "Ir through openings in monolayer 1H-TaS₂", "what_changes": "the opening", "about": "These values are gathered from the members' own records, and the series may have further members that aren't given here. A pair of members is compared in the methods that have both. The methods disagree on it if two put it in opposite orders, each by more than any stated margin, and it's otherwise too close to tell if one is within that margin. Signs are counted likewise. A percentage is null where the mean size is within the margin. Agreement between methods doesn't show that they're right.", "quantities": [{"quantity": "the barrier for one neutral atom to pass through, from where it lands on the upper face (0 where it falls into the opening; a low one can hide a deep trap, as it leaves out the energy to get away), in eV", "methods_and_checks": ["Plane-wave PAW DFT in our DFT code, on a neutral, free-standing sheet. r²SCAN+rVV10 (in TaS₂ and NbS₂, rev-vdW-DF2) relaxed the minima and paths, which the learned potential PET-MAD-S 1.6 proposed, and the other functionals are single points at its structures. The barriers are unchecked, as we found no measured one for a metal's passage through a known opening. Against related measurements, mostly on supported sheets or bulk crystals, r²SCAN+rVV10 missed two of our marks. Taking a top under the free atom's energy plus 0.3 eV as passable, it gave 4 of 5 reported outcomes (3 of them inferred with DFT's help), but not the only one that was blocked, Au at bilayer silica. For K on graphene it gave a binding 46% (0.46 eV) stronger, and a height just over 7% lower, than those on graphite, against marks of 25% and 7%. It met our marks on 6 bond lengths in graphene's holes (1.2% off on average; 4 are EXAFS fits of N-doped carbon powders) and on adatoms' sites and magnetism (5 of 6 right, but not Co's site). The search can miss a lower path or minimum. A second one, with other random starts and twice the effort, moved 5 of 58 random cases' barriers by over 0.1 eV: one down by 0.4 eV (53%), and four up by 8 to 14%. Another learned potential led DFT to a barrier over 0.1 eV lower in 2 of 27 (by 4 to 5%), and to such a deeper minimum in 1 of 28 (by 7% of its binding). Cells about twice as large moved 10 barriers by 0.05 eV on average (1.5% of their mean, but 45% of the smallest), and their binding energies by up to 7%, though the cases that depend most on the k-mesh weren't among them. In 4 cases VASP, on the same structures, differed by up to 0.02 eV in the barrier (at most 8%) and up to 0.13 eV in the binding energy (29% of that one)."], "members": [{"member": "O in place of one S of the upper face", "note": "From above the atom can stop at a height of 1.7 Å, but a way that never rises more than 0.1 eV above that leads on to a minimum that is 0.11 eV lower, in rev-vdW-DF2 on the coarser k-mesh. So that minimum is taken as the landing. From below the atom can stop at a height of -1.7 Å, but a way that never rises more than 0.1 eV above that leads on to a minimum that is 1.03 eV lower, in rev-vdW-DF2 on the coarser k-mesh. So that minimum is taken as the landing. A trap lies on the path, out of which the atom has to climb about 2.5 eV in rev-vdW-DF2, more than the barrier from above.", "rev-vdW-DF2": 1.9, "r²SCAN+rVV10": 1.98, "RPBE": 1.92}, {"member": "no defect", "note": "A trap lies on the path, out of which the atom has to climb about 3.0 eV in rev-vdW-DF2, more than the barrier from above.", "rev-vdW-DF2": 2.2, "r²SCAN+rVV10": 2.44, "RPBE": 2.41}, {"member": "one S vacancy in the upper face", "note": "On the way from below the atom meets a trap, out of which it has to climb about 1.9 eV in rev-vdW-DF2, more than the barrier from that side.", "rev-vdW-DF2": 2.47, "r²SCAN+rVV10": 2.55, "RPBE": 2.42}, {"member": "one Ta vacancy", "note": "A trap lies on the path, out of which the atom has to climb about 4.4 eV in rev-vdW-DF2, more than the barrier from above. In rev-vdW-DF2 the opening holds the atom 6.0 eV more tightly than the perfect sheet does, so getting away costs more than passing.", "rev-vdW-DF2": 0.01, "r²SCAN+rVV10": 0.02, "RPBE": 0.03}, {"member": "two S vacancies, one in each face and as close as they can be", "note": "In rev-vdW-DF2 the opening holds the atom 2.8 eV more tightly than the perfect sheet does, so getting away costs more than passing.", "rev-vdW-DF2": 1.52, "r²SCAN+rVV10": 1.6, "RPBE": 1.71}], "agreement": {"margin": 0.1, "all methods": {"on_each_member's_sign": {"agree": 4, "disagree": 0, "too_close_to_tell": 1}, "on_each_pair's_order": {"agree": 9, "disagree": 0, "too_close_to_tell": 1}}, "r²SCAN+rVV10 against rev-vdW-DF2": {"on_each_member's_sign": {"agree": 4, "disagree": 0, "too_close_to_tell": 1}, "on_each_pair's_order": {"agree": 10, "disagree": 0}, "mean_difference": 0.098, "mean_absolute_difference_as_percent_of_the_mean_size": 6.0, "mean_absolute_difference_in_changes_between_members_as_percent_of_their_mean_size": 8.2}, "RPBE against rev-vdW-DF2": {"on_each_member's_sign": {"agree": 4, "disagree": 0, "too_close_to_tell": 1}, "on_each_pair's_order": {"agree": 9, "disagree": 0, "too_close_to_tell": 1}, "mean_difference": 0.078, "mean_absolute_difference_as_percent_of_the_mean_size": 6.0, "mean_absolute_difference_in_changes_between_members_as_percent_of_their_mean_size": 12.3}}}, {"quantity": "the atom's binding energy in the deepest minimum that was found at the opening with the sheet's atoms in their places, from the free atom (positive where it binds), in eV", "methods_and_checks": ["Plane-wave PAW DFT in our DFT code, on a neutral, free-standing sheet. r²SCAN+rVV10 (in TaS₂ and NbS₂, rev-vdW-DF2) relaxed the minima and paths, which the learned potential PET-MAD-S 1.6 proposed, and the other functionals are single points at its structures. The barriers are unchecked, as we found no measured one for a metal's passage through a known opening. Against related measurements, mostly on supported sheets or bulk crystals, r²SCAN+rVV10 missed two of our marks. Taking a top under the free atom's energy plus 0.3 eV as passable, it gave 4 of 5 reported outcomes (3 of them inferred with DFT's help), but not the only one that was blocked, Au at bilayer silica. For K on graphene it gave a binding 46% (0.46 eV) stronger, and a height just over 7% lower, than those on graphite, against marks of 25% and 7%. It met our marks on 6 bond lengths in graphene's holes (1.2% off on average; 4 are EXAFS fits of N-doped carbon powders) and on adatoms' sites and magnetism (5 of 6 right, but not Co's site). The search can miss a lower path or minimum. A second one, with other random starts and twice the effort, moved 5 of 58 random cases' barriers by over 0.1 eV: one down by 0.4 eV (53%), and four up by 8 to 14%. Another learned potential led DFT to a barrier over 0.1 eV lower in 2 of 27 (by 4 to 5%), and to such a deeper minimum in 1 of 28 (by 7% of its binding). Cells about twice as large moved 10 barriers by 0.05 eV on average (1.5% of their mean, but 45% of the smallest), and their binding energies by up to 7%, though the cases that depend most on the k-mesh weren't among them. In 4 cases VASP, on the same structures, differed by up to 0.02 eV in the barrier (at most 8%) and up to 0.13 eV in the binding energy (29% of that one)."], "members": [{"member": "O in place of one S of the upper face", "rev-vdW-DF2": 6.96, "r²SCAN+rVV10": 6.71, "RPBE": 5.79}, {"member": "no defect", "rev-vdW-DF2": 6.46, "r²SCAN+rVV10": 5.97, "RPBE": 5.32}, {"member": "one S vacancy in the upper face", "rev-vdW-DF2": 6.93, "r²SCAN+rVV10": 6.66, "RPBE": 5.73}, {"member": "one Ta vacancy", "rev-vdW-DF2": 11.71, "r²SCAN+rVV10": 11.75, "RPBE": 10.57}, {"member": "two S vacancies, one in each face and as close as they can be", "rev-vdW-DF2": 8.5, "r²SCAN+rVV10": 8.38, "RPBE": 7.18}], "agreement": {"margin": 0.1, "all methods": {"on_each_member's_sign": {"agree": 5, "disagree": 0}, "on_each_pair's_order": {"agree": 9, "disagree": 0, "too_close_to_tell": 1}}, "r²SCAN+rVV10 against rev-vdW-DF2": {"on_each_member's_sign": {"agree": 5, "disagree": 0}, "on_each_pair's_order": {"agree": 9, "disagree": 0, "too_close_to_tell": 1}, "mean_difference": -0.218, "mean_absolute_difference_as_percent_of_the_mean_size": 2.9, "mean_absolute_difference_in_changes_between_members_as_percent_of_their_mean_size": 10.0}, "RPBE against rev-vdW-DF2": {"on_each_member's_sign": {"agree": 5, "disagree": 0}, "on_each_pair's_order": {"agree": 9, "disagree": 0, "too_close_to_tell": 1}, "mean_difference": -1.19, "mean_absolute_difference_as_percent_of_the_mean_size": 14.7, "mean_absolute_difference_in_changes_between_members_as_percent_of_their_mean_size": 3.5}}}]}